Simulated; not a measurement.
{"material": "amorphous Zr₀.₈Sn₀.₂O₂ on 4H-SiC", "family": "amorphous insulators on GaN and silicon carbide", "design": {"channel": "4H-SiC", "host": "Zr", "guest": "Sn", "share": 0.2, "nitrogen": 0}, "what": "one periodic stack of amorphous Zr₀.₈Sn₀.₂O₂ and 4H-SiC(0001), with two interfaces", "formula": "Sn6Zr24C120H24O72Si120", "method": "Quenched from the melt with the learned potential PET-MAD, and partly relaxed in r²SCAN with the channel's inner planes held. The barriers use this stack's line-up, HSE06 edges for the channel, and dielectric-dependent PBE0 edges for the vibrating glass. The channel is two mirrored halves, whose backs are capped with hydrogen and face each other across a gap.", "check_against_measurements": {"summary": "Barriers for holes were compared with 18 photoemission values from three groups, mostly of simple oxides on GaN. A change of insulator within one group's values was 0.63 eV off, against 1.03 eV for predicting no change, but among the metal oxides alone it was hardly better than predicting no change. Barriers for electrons failed the same check (1.6 eV off, no better than no change), and oxynitrides, the interface's own dipole and the other properties are unchecked.", "properties": {"barrier for holes": {"bar": "missed, with an error in a change of 0.63 eV, where 0.5 was allowed and predicting no change gives 1.03", "least_change_taken_as_resolved": "0.65 eV"}}, "failed": {"barrier for electrons": "an error in a change of 1.63 eV, against a bar of 0.50 and 1.60 for predicting no change"}}, "known_limit": "Against 12 measured cases on GaN and SiC, ten of this method's conduction edges were within about 0.8 eV, as often high as low. MgO's was about 3 eV too low, and that of an oxide of Al and Ti 1.5 eV too high. So a change in the barrier for electrons between insulators was no better than predicting none.", "caveats": ["By our own rule, a cell is partly crystallised if its cations' strongest Bragg peak is over half a perfect crystal's. Glassy ones have 0.15 to 0.4 of it, and some lie between.", "The hybrid's gaps of these glasses can miss those of real films by about 2 eV either way. Silica's is 9.9 eV against a measured 8.9 (Afanas'ev and Stesmans, 2000), and MgO's barriers on GaN are 2.3 eV for holes and 0.1 for electrons, against a measured 1.2 and 2.8 (Supardan and colleagues, 2019)."], "quench_ps": 13.8, "partly_crystallised": false, "strongest_bragg_peak_of_the_cations": 0.375, "barriers_ev": {"electrons": null, "holes": null}, "r2scan_gap_at_one_k_point_ev": 0.064, "largest_force_left_ev_angstrom": 0.044, "structure_from_learned_potential": {"lattice_angstrom": [[9.228, 5.328, 0.0], [-9.228, 5.328, 0.0], [0.0, 0.0, 43.976]], "sites_fractional": [["Si", 0.9973, 0.4969, 0.6239], ["Si", 0.1627, 0.8315, 0.6239], ["Si", 0.9997, 0.9986, 0.6238], ["Si", 0.16, 0.3303, 0.6246], ["Si", 0.3305, 0.6648, 0.6242], ["Si", 0.3324, 0.1688, 0.6239], ["Si", 0.4977, 0.497, 0.6229], ["Si", 0.6615, 0.8341, 0.6236], ["Si", 0.4964, 0.0012, 0.6204], ["Si", 0.6652, 0.3327, 0.6224], ["Si", 0.8319, 0.6686, 0.6225], ["Si", 0.8285, 0.1657, 0.6237], ["C", 0.1649, 0.6654, 0.6095], ["C", 0.328, 0.0005, 0.6087], ["C", 0.1649, 0.1666, 0.6094], ["C", 0.3299, 0.4972, 0.6099], ["C", 0.4961, 0.8317, 0.6084], ["C", 0.498, 0.3324, 0.6083], ["C", 0.6634, 0.6668, 0.6092], ["C", 0.8313, 0.9988, 0.6099], ["C", 0.6654, 0.1672, 0.6076], ["C", 0.8324, 0.5015, 0.6091], ["C", 0.9978, 0.8328, 0.6084], ["C", 0.9967, 0.331, 0.6086], ["Si", 0.1665, 0.6664, 0.5665], ["Si", 0.3318, 0.0002, 0.566], ["Si", 0.1663, 0.1668, 0.5665], ["Si", 0.3322, 0.4992, 0.5666], ["Si", 0.4992, 0.8325, 0.5659], ["Si", 0.4993, 0.3329, 0.5658], ["Si", 0.6661, 0.6668, 0.5661], ["Si", 0.8331, 0.9999, 0.5666], ["Si", 0.667, 0.1672, 0.5655], ["Si", 0.8335, 0.5004, 0.5662], ["Si", 0.9997, 0.8333, 0.5659], ["Si", 0.9996, 0.3328, 0.5662], ["C", 0.1667, 0.5, 0.5517], ["C", 0.3333, 0.8333, 0.5517], ["C", 0.1667, 1.0, 0.5517], ["C", 0.3333, 0.3333, 0.5517], ["C", 0.5, 0.6667, 0.5517], ["C", 0.5, 0.1667, 0.5517], ["C", 0.6667, 0.5, 0.5517], ["C", 0.8333, 0.8333, 0.5517], ["C", 0.6667, 1.0, 0.5517], ["C", 0.8333, 0.3333, 0.5517], ["C", 0.0, 0.6667, 0.5517], ["C", 0.0, 0.1667, 0.5517], ["Si", 0.1667, 0.5, 0.5086], ["Si", 0.3333, 0.8333, 0.5086], ["Si", 0.1667, 1.0, 0.5086], ["Si", 0.3333, 0.3333, 0.5086], ["Si", 0.5, 0.6667, 0.5086], ["Si", 0.5, 0.1667, 0.5086], ["Si", 0.6667, 0.5, 0.5086], ["Si", 0.8333, 0.8333, 0.5086], ["Si", 0.6667, 1.0, 0.5086], ["Si", 0.8333, 0.3333, 0.5086], ["Si", 0.0, 0.6667, 0.5086], ["Si", 0.0, 0.1667, 0.5086], ["C", 0.1667, 0.6667, 0.4943], ["C", 0.3333, 0.0, 0.4943], ["C", 0.1667, 0.1667, 0.4943], ["C", 0.3333, 0.5, 0.4943], ["C", 0.5, 0.8333, 0.4943], ["C", 0.5, 0.3333, 0.4943], ["C", 0.6667, 0.6667, 0.4943], ["C", 0.8333, 0.0, 0.4943], ["C", 0.6667, 0.1667, 0.4943], ["C", 0.8333, 0.5, 0.4943], ["C", 0.0, 0.8333, 0.4943], ["C", 0.0, 0.3333, 0.4943], ["Si", 0.1667, 0.6667, 0.4514], ["Si", 0.3333, 0.0, 0.4514], ["Si", 0.1667, 0.1667, 0.4514], ["Si", 0.3333, 0.5, 0.4514], ["Si", 0.5, 0.8333, 0.4514], ["Si", 0.5, 0.3333, 0.4514], ["Si", 0.6667, 0.6667, 0.4514], ["Si", 0.8333, 0.0, 0.4514], ["Si", 0.6667, 0.1667, 0.4514], ["Si", 0.8333, 0.5, 0.4514], ["Si", 0.0, 0.8333, 0.4514], ["Si", 0.0, 0.3333, 0.4514], ["C", 1.0, 0.5, 0.4372], ["C", 0.1667, 0.8333, 0.4372], ["C", 0.0, 0.0, 0.4372], ["C", 0.1667, 0.3333, 0.4372], ["C", 0.3333, 0.6667, 0.4372], ["C", 0.3333, 0.1667, 0.4372], ["C", 0.5, 0.5, 0.4372], ["C", 0.6667, 0.8333, 0.4372], ["C", 0.5, 1.0, 0.4372], ["C", 0.6667, 0.3333, 0.4372], ["C", 0.8333, 0.6667, 0.4372], ["C", 0.8333, 0.1667, 0.4372], ["Si", 1.0, 0.5, 0.3941], ["Si", 0.1667, 0.8333, 0.3941], ["Si", 0.0, 0.0, 0.3941], ["Si", 0.1667, 0.3333, 0.3941], ["Si", 0.3333, 0.6667, 0.3941], ["Si", 0.3333, 0.1667, 0.3941], ["Si", 0.5, 0.5, 0.3941], ["Si", 0.6667, 0.8333, 0.3941], ["Si", 0.5, 1.0, 0.3941], ["Si", 0.6667, 0.3333, 0.3941], ["Si", 0.8333, 0.6667, 0.3941], ["Si", 0.8333, 0.1667, 0.3941], ["C", 0.1667, 0.6667, 0.3798], ["C", 0.3333, 0.0, 0.3798], ["C", 0.1667, 0.1667, 0.3798], ["C", 0.3333, 0.5, 0.3798], ["C", 0.5, 0.8333, 0.3798], ["C", 0.5, 0.3333, 0.3798], ["C", 0.6667, 0.6667, 0.3798], ["C", 0.8333, 0.0, 0.3798], ["C", 0.6667, 0.1667, 0.3798], ["C", 0.8333, 0.5, 0.3798], ["C", 0.0, 0.8333, 0.3798], ["C", 0.0, 0.3333, 0.3798], ["H", 0.1667, 0.6667, 0.3555], ["H", 0.3333, 0.0, 0.3555], ["H", 0.1667, 0.1667, 0.3555], ["H", 0.3333, 0.5, 0.3555], ["H", 0.5, 0.8333, 0.3555], ["H", 0.5, 0.3333, 0.3555], ["H", 0.6667, 0.6667, 0.3555], ["H", 0.8333, 0.0, 0.3555], ["H", 0.6667, 0.1667, 0.3555], ["H", 0.8333, 0.5, 0.3555], ["H", 0.0, 0.8333, 0.3555], ["H", 0.0, 0.3333, 0.3555], ["Si", 0.0065, 0.5056, 0.9981], ["Si", 0.1718, 0.8368, 0.9987], ["Si", 0.0058, 0.0019, 0.9985], ["Si", 0.1693, 0.3349, 0.9988], ["Si", 0.3359, 0.6695, 0.9995], ["Si", 0.3442, 0.179, 0.9969], ["Si", 0.5075, 0.5066, 0.0004], ["Si", 0.6707, 0.8327, 0.9983], ["Si", 0.5016, 0.0021, 0.0009], ["Si", 0.6728, 0.3374, 0.9999], ["Si", 0.8415, 0.6735, 0.0018], ["Si", 0.837, 0.169, 0.9982], ["C", 0.1712, 0.6703, 0.0143], ["C", 0.3361, 0.0061, 0.0134], ["C", 0.1716, 0.1694, 0.0131], ["C", 0.3363, 0.5025, 0.0137], ["C", 0.5041, 0.8342, 0.0139], ["C", 0.507, 0.3397, 0.0146], ["C", 0.672, 0.6711, 0.0153], ["C", 0.8369, 0.0014, 0.0129], ["C", 0.6713, 0.1691, 0.0144], ["C", 0.8397, 0.5038, 0.0141], ["C", 0.0084, 0.8398, 0.0151], ["C", 0.0024, 0.336, 0.0132], ["Si", 0.1673, 0.6672, 0.0568], ["Si", 0.3332, 0.0014, 0.0564], ["Si", 0.1677, 0.1668, 0.0562], ["Si", 0.3334, 0.5002, 0.0567], ["Si", 0.5008, 0.8331, 0.0568], ["Si", 0.5009, 0.3341, 0.0569], ["Si", 0.6674, 0.6675, 0.0574], ["Si", 0.8338, 0.0001, 0.0563], ["Si", 0.6678, 0.1672, 0.0569], ["Si", 0.8346, 0.5003, 0.0569], ["Si", 0.0021, 0.8351, 0.0572], ["Si", 0.0001, 0.3337, 0.0563], ["C", 0.1667, 0.5, 0.0714], ["C", 0.3333, 0.8333, 0.0714], ["C", 0.1667, 1.0, 0.0714], ["C", 0.3333, 0.3333, 0.0714], ["C", 0.5, 0.6667, 0.0714], ["C", 0.5, 0.1667, 0.0714], ["C", 0.6667, 0.5, 0.0714], ["C", 0.8333, 0.8333, 0.0714], ["C", 0.6667, 1.0, 0.0714], ["C", 0.8333, 0.3333, 0.0714], ["C", 0.0, 0.6667, 0.0714], ["C", 0.0, 0.1667, 0.0714], ["Si", 0.1667, 0.5, 0.1145], ["Si", 0.3333, 0.8333, 0.1145], ["Si", 0.1667, 1.0, 0.1145], ["Si", 0.3333, 0.3333, 0.1145], ["Si", 0.5, 0.6667, 0.1145], ["Si", 0.5, 0.1667, 0.1145], ["Si", 0.6667, 0.5, 0.1145], ["Si", 0.8333, 0.8333, 0.1145], ["Si", 0.6667, 1.0, 0.1145], ["Si", 0.8333, 0.3333, 0.1145], ["Si", 0.0, 0.6667, 0.1145], ["Si", 0.0, 0.1667, 0.1145], ["C", 0.1667, 0.6667, 0.1289], ["C", 0.3333, 0.0, 0.1289], ["C", 0.1667, 0.1667, 0.1289], ["C", 0.3333, 0.5, 0.1289], ["C", 0.5, 0.8333, 0.1289], ["C", 0.5, 0.3333, 0.1289], ["C", 0.6667, 0.6667, 0.1289], ["C", 0.8333, 0.0, 0.1289], ["C", 0.6667, 0.1667, 0.1289], ["C", 0.8333, 0.5, 0.1289], ["C", 0.0, 0.8333, 0.1289], ["C", 0.0, 0.3333, 0.1289], ["Si", 0.1667, 0.6667, 0.1718], ["Si", 0.3333, 0.0, 0.1718], ["Si", 0.1667, 0.1667, 0.1718], ["Si", 0.3333, 0.5, 0.1718], ["Si", 0.5, 0.8333, 0.1718], ["Si", 0.5, 0.3333, 0.1718], ["Si", 0.6667, 0.6667, 0.1718], ["Si", 0.8333, 0.0, 0.1718], ["Si", 0.6667, 0.1667, 0.1718], ["Si", 0.8333, 0.5, 0.1718], ["Si", 0.0, 0.8333, 0.1718], ["Si", 0.0, 0.3333, 0.1718], ["C", 1.0, 0.5, 0.186], ["C", 0.1667, 0.8333, 0.186], ["C", 0.0, 0.0, 0.186], ["C", 0.1667, 0.3333, 0.186], ["C", 0.3333, 0.6667, 0.186], ["C", 0.3333, 0.1667, 0.186], ["C", 0.5, 0.5, 0.186], ["C", 0.6667, 0.8333, 0.186], ["C", 0.5, 1.0, 0.186], ["C", 0.6667, 0.3333, 0.186], ["C", 0.8333, 0.6667, 0.186], ["C", 0.8333, 0.1667, 0.186], ["Si", 1.0, 0.5, 0.229], ["Si", 0.1667, 0.8333, 0.229], ["Si", 0.0, 0.0, 0.229], ["Si", 0.1667, 0.3333, 0.229], ["Si", 0.3333, 0.6667, 0.229], ["Si", 0.3333, 0.1667, 0.229], ["Si", 0.5, 0.5, 0.229], ["Si", 0.6667, 0.8333, 0.229], ["Si", 0.5, 1.0, 0.229], ["Si", 0.6667, 0.3333, 0.229], ["Si", 0.8333, 0.6667, 0.229], ["Si", 0.8333, 0.1667, 0.229], ["C", 0.1667, 0.6667, 0.2434], ["C", 0.3333, 0.0, 0.2434], ["C", 0.1667, 0.1667, 0.2434], ["C", 0.3333, 0.5, 0.2434], ["C", 0.5, 0.8333, 0.2434], ["C", 0.5, 0.3333, 0.2434], ["C", 0.6667, 0.6667, 0.2434], ["C", 0.8333, 0.0, 0.2434], ["C", 0.6667, 0.1667, 0.2434], ["C", 0.8333, 0.5, 0.2434], ["C", 0.0, 0.8333, 0.2434], ["C", 0.0, 0.3333, 0.2434], ["H", 0.1667, 0.6667, 0.2677], ["H", 0.3333, 0.0, 0.2677], ["H", 0.1667, 0.1667, 0.2677], ["H", 0.3333, 0.5, 0.2677], ["H", 0.5, 0.8333, 0.2677], ["H", 0.5, 0.3333, 0.2677], ["H", 0.6667, 0.6667, 0.2677], ["H", 0.8333, 0.0, 0.2677], ["H", 0.6667, 0.1667, 0.2677], ["H", 0.8333, 0.5, 0.2677], ["H", 0.0, 0.8333, 0.2677], ["H", 0.0, 0.3333, 0.2677], ["O", 0.99, 0.479, 0.6601], ["O", 0.4355, 0.6942, 0.7994], ["O", 0.548, 0.1942, 0.9141], ["Zr", 0.0707, 0.1819, 0.9285], ["Zr", 0.5246, 0.3109, 0.6927], ["Zr", 0.1616, 0.1648, 0.6932], ["O", 0.5612, 0.9022, 0.913], ["O", 0.2584, 0.8874, 0.8368], ["O", 0.5538, 0.4734, 0.7816], ["O", 0.2573, 0.4041, 0.7703], ["O", 0.0196, 0.0551, 0.7737], ["O", 0.9924, 0.1699, 0.7133], ["O", 0.7961, 0.9775, 0.834], ["O", 0.3885, 0.1329, 0.8605], ["O", 0.6574, 0.3319, 0.6589], ["O", 0.8246, 0.3291, 0.7249], ["Zr", 0.3105, 0.6225, 0.7058], ["Zr", 0.9558, 0.5259, 0.7485], ["O", 0.5956, 0.4056, 0.8805], ["O", 0.3356, 0.6706, 0.9617], ["O", 0.5282, 0.8748, 0.8502], ["Zr", 0.1732, 0.9777, 0.8769], ["O", 0.8606, 0.7011, 0.9662], ["Zr", 0.8627, 0.006, 0.7453], ["O", 0.2668, 0.1743, 0.8033], ["Sn", 0.6537, 0.6703, 0.6853], ["Zr", 0.533, 0.974, 0.6978], ["O", 0.7922, 0.095, 0.7795], ["Zr", 0.6769, 0.6394, 0.7524], ["O", 0.6663, 0.7453, 0.8994], ["Zr", 0.9489, 0.3221, 0.6915], ["O", 0.3391, 0.1886, 0.6616], ["O", 0.9677, 0.8055, 0.8947], ["O", 0.1606, 0.3257, 0.9621], ["Zr", 0.0062, 0.1107, 0.8156], ["O", 0.3447, 0.2894, 0.7195], ["Zr", 0.6483, 0.0968, 0.9336], ["O", 0.0668, 0.3214, 0.8266], ["O", 0.8286, 0.4021, 0.8565], ["Zr", 0.3861, 0.0814, 0.8135], ["O", 0.8364, 0.6185, 0.7701], ["O", 0.5082, 0.6489, 0.718], ["Sn", 0.3253, 0.7793, 0.866], ["O", 0.4723, 0.1895, 0.7681], ["O", 0.5087, 0.4952, 0.6604], ["Zr", 0.615, 0.2341, 0.8694], ["Sn", 0.7202, 0.467, 0.8069], ["O", 0.6481, 0.8288, 0.6611], ["O", 0.709, 0.8215, 0.7714], ["Zr", 0.8353, 0.5874, 0.8807], ["O", 0.7941, 0.3655, 0.7804], ["O", 0.6741, 0.3353, 0.9631], ["O", 0.4922, 0.0041, 0.6565], ["O", 0.4216, 0.4611, 0.9121], ["Zr", 0.0238, 0.4174, 0.8664], ["O", 0.5385, 0.1517, 0.7138], ["O", 0.0687, 0.0144, 0.8445], ["O", 0.2019, 0.5881, 0.8454], ["O", 0.886, 0.0089, 0.9094], ["O", 0.8315, 0.1638, 0.9607], ["O", 0.0147, 0.9954, 0.6608], ["O", 0.8153, 0.8065, 0.7155], ["O", 0.8194, 0.1664, 0.6604], ["Zr", 0.6609, 0.1725, 0.7591], ["Zr", 0.717, 0.9416, 0.8794], ["O", 0.36, 0.8168, 0.7165], ["O", 0.1732, 0.8255, 0.9618], ["O", 0.5855, 0.2642, 0.8235], ["Sn", 0.3661, 0.3558, 0.8707], ["O", 0.5196, 0.5233, 0.9635], ["O", 0.5191, 0.0058, 0.7914], ["O", 0.333, 0.6575, 0.6612], ["Sn", 0.3607, 0.2965, 0.7666], ["Zr", 0.8405, 0.8052, 0.9313], ["O", 0.7826, 0.6181, 0.8373], ["O", 0.0249, 0.5217, 0.9614], ["O", 0.2112, 0.1572, 0.9013], ["O", 0.1448, 0.3172, 0.6619], ["O", 0.6497, 0.5058, 0.713], ["Zr", 0.1667, 0.6765, 0.9325], ["O", 0.8297, 0.6849, 0.6604], ["O", 0.6685, 0.8161, 0.9608], ["O", 0.1127, 0.4812, 0.7181], ["Zr", 0.5452, 0.3755, 0.9331], ["O", 0.6924, 0.0291, 0.7269], ["O", 0.001, 0.9996, 0.9608], ["Zr", 0.4855, 0.6674, 0.9287], ["O", 0.3686, 0.2143, 0.9609], ["O", 0.152, 0.8258, 0.6603], ["Sn", 0.006, 0.8156, 0.6907], ["O", 0.4997, 0.9981, 0.9645], ["O", 0.7368, 0.1446, 0.8857], ["Zr", 0.2339, 0.5278, 0.8007], ["O", 0.3165, 0.6515, 0.9031], ["O", 0.7431, 0.5699, 0.9207], ["O", 0.2496, 0.8547, 0.8987], ["O", 0.0197, 0.5727, 0.8952], ["O", 0.117, 0.5849, 0.7775], ["Zr", 0.6119, 0.8915, 0.8045], ["O", 0.0587, 0.3148, 0.8981], ["O", 0.1216, 0.9907, 0.7148], ["O", 0.9929, 0.662, 0.7163]]}, "structure_after_r2scan": {"lattice_angstrom": [[9.228, 5.328, 0.0], [-9.228, 5.328, 0.0], [0.0, 0.0, 43.976]], "sites_fractional": [["Si", 0.997, 0.4962, 0.624], ["Si", 0.1623, 0.8306, 0.6242], ["Si", 0.9993, 0.9972, 0.6238], ["Si", 0.1599, 0.329, 0.6245], ["Si", 0.3302, 0.6636, 0.6238], ["Si", 0.3326, 0.167, 0.6238], ["Si", 0.4962, 0.495, 0.6227], ["Si", 0.6608, 0.8325, 0.624], ["Si", 0.4945, 0.0003, 0.621], ["Si", 0.6649, 0.3321, 0.6221], ["Si", 0.8311, 0.6667, 0.6224], ["Si", 0.8261, 0.1634, 0.6246], ["C", 0.1641, 0.6644, 0.6097], ["C", 0.3266, 0.9984, 0.6087], ["C", 0.1645, 0.1652, 0.6096], ["C", 0.3288, 0.4956, 0.6097], ["C", 0.4961, 0.8313, 0.6088], ["C", 0.4972, 0.3309, 0.6082], ["C", 0.6625, 0.6655, 0.6094], ["C", 0.8304, 0.9975, 0.6104], ["C", 0.6643, 0.1656, 0.608], ["C", 0.8321, 0.5004, 0.6091], ["C", 0.9969, 0.8312, 0.6086], ["C", 0.995, 0.3288, 0.6093], ["Si", 0.1665, 0.6665, 0.5666], ["Si", 0.3317, 0.9999, 0.5661], ["Si", 0.1666, 0.1667, 0.5665], ["Si", 0.3322, 0.4989, 0.5665], ["Si", 0.4995, 0.8328, 0.5661], ["Si", 0.4993, 0.3326, 0.5658], ["Si", 0.6661, 0.6669, 0.5662], ["Si", 0.833, 0.9999, 0.5667], ["Si", 0.6671, 0.167, 0.5657], ["Si", 0.8337, 0.5004, 0.5661], ["Si", 0.9999, 0.8332, 0.566], ["Si", 0.9992, 0.3324, 0.5665], ["C", 0.1667, 0.5, 0.5517], ["C", 0.3333, 0.8333, 0.5517], ["C", 0.1667, 1.0, 0.5517], ["C", 0.3333, 0.3333, 0.5517], ["C", 0.5, 0.6667, 0.5517], ["C", 0.5, 0.1667, 0.5517], ["C", 0.6667, 0.5, 0.5517], ["C", 0.8333, 0.8333, 0.5517], ["C", 0.6667, 1.0, 0.5517], ["C", 0.8333, 0.3333, 0.5517], ["C", 0.0, 0.6667, 0.5517], ["C", 0.0, 0.1667, 0.5517], ["Si", 0.1667, 0.5, 0.5086], ["Si", 0.3333, 0.8333, 0.5086], ["Si", 0.1667, 1.0, 0.5086], ["Si", 0.3333, 0.3333, 0.5086], ["Si", 0.5, 0.6667, 0.5086], ["Si", 0.5, 0.1667, 0.5086], ["Si", 0.6667, 0.5, 0.5086], ["Si", 0.8333, 0.8333, 0.5086], ["Si", 0.6667, 1.0, 0.5086], ["Si", 0.8333, 0.3333, 0.5086], ["Si", 0.0, 0.6667, 0.5086], ["Si", 0.0, 0.1667, 0.5086], ["C", 0.1667, 0.6667, 0.4943], ["C", 0.3333, 0.0, 0.4943], ["C", 0.1667, 0.1667, 0.4943], ["C", 0.3333, 0.5, 0.4943], ["C", 0.5, 0.8333, 0.4943], ["C", 0.5, 0.3333, 0.4943], ["C", 0.6667, 0.6667, 0.4943], ["C", 0.8333, 0.0, 0.4943], ["C", 0.6667, 0.1667, 0.4943], ["C", 0.8333, 0.5, 0.4943], ["C", 0.0, 0.8333, 0.4943], ["C", 0.0, 0.3333, 0.4943], ["Si", 0.1667, 0.6667, 0.4514], ["Si", 0.3333, 0.0, 0.4514], ["Si", 0.1667, 0.1667, 0.4514], ["Si", 0.3333, 0.5, 0.4514], ["Si", 0.5, 0.8333, 0.4514], ["Si", 0.5, 0.3333, 0.4514], ["Si", 0.6667, 0.6667, 0.4514], ["Si", 0.8333, 0.0, 0.4514], ["Si", 0.6667, 0.1667, 0.4514], ["Si", 0.8333, 0.5, 0.4514], ["Si", 0.0, 0.8333, 0.4514], ["Si", 0.0, 0.3333, 0.4514], ["C", 1.0, 0.5, 0.4372], ["C", 0.1667, 0.8333, 0.4372], ["C", 0.0, 0.0, 0.4372], ["C", 0.1667, 0.3333, 0.4372], ["C", 0.3333, 0.6667, 0.4372], ["C", 0.3333, 0.1667, 0.4372], ["C", 0.5, 0.5, 0.4372], ["C", 0.6667, 0.8333, 0.4372], ["C", 0.5, 1.0, 0.4372], ["C", 0.6667, 0.3333, 0.4372], ["C", 0.8333, 0.6667, 0.4372], ["C", 0.8333, 0.1667, 0.4372], ["Si", 1.0, 0.5, 0.3941], ["Si", 0.1667, 0.8333, 0.3941], ["Si", 0.0, 0.0, 0.3941], ["Si", 0.1667, 0.3333, 0.3941], ["Si", 0.3333, 0.6667, 0.3941], ["Si", 0.3333, 0.1667, 0.3941], ["Si", 0.5, 0.5, 0.3941], ["Si", 0.6667, 0.8333, 0.3941], ["Si", 0.5, 1.0, 0.3941], ["Si", 0.6667, 0.3333, 0.3941], ["Si", 0.8333, 0.6667, 0.3941], ["Si", 0.8333, 0.1667, 0.3941], ["C", 0.1667, 0.6667, 0.3798], ["C", 0.3333, 0.0, 0.3798], ["C", 0.1667, 0.1667, 0.3798], ["C", 0.3333, 0.5, 0.3798], ["C", 0.5, 0.8333, 0.3798], ["C", 0.5, 0.3333, 0.3798], ["C", 0.6667, 0.6667, 0.3798], ["C", 0.8333, 0.0, 0.3798], ["C", 0.6667, 0.1667, 0.3798], ["C", 0.8333, 0.5, 0.3798], ["C", 0.0, 0.8333, 0.3798], ["C", 0.0, 0.3333, 0.3798], ["H", 0.1667, 0.6667, 0.3555], ["H", 0.3333, 0.0, 0.3555], ["H", 0.1667, 0.1667, 0.3555], ["H", 0.3333, 0.5, 0.3555], ["H", 0.5, 0.8333, 0.3555], ["H", 0.5, 0.3333, 0.3555], ["H", 0.6667, 0.6667, 0.3555], ["H", 0.8333, 0.0, 0.3555], ["H", 0.6667, 0.1667, 0.3555], ["H", 0.8333, 0.5, 0.3555], ["H", 0.0, 0.8333, 0.3555], ["H", 0.0, 0.3333, 0.3555], ["Si", 0.0066, 0.5052, 0.9977], ["Si", 0.171, 0.8356, 0.9983], ["Si", 0.0051, 0.0007, 0.9981], ["Si", 0.1685, 0.3337, 0.9981], ["Si", 0.3358, 0.669, 0.9992], ["Si", 0.3429, 0.1781, 0.9966], ["Si", 0.5068, 0.5055, 0.9998], ["Si", 0.6708, 0.8319, 0.9981], ["Si", 0.5013, 0.0017, 0.0008], ["Si", 0.6715, 0.3362, 0.9996], ["Si", 0.8409, 0.6724, 0.0012], ["Si", 0.8352, 0.168, 0.9985], ["C", 0.17, 0.6682, 0.0144], ["C", 0.3334, 0.0037, 0.0135], ["C", 0.169, 0.1666, 0.0133], ["C", 0.3342, 0.4999, 0.0134], ["C", 0.5029, 0.8324, 0.0139], ["C", 0.5042, 0.3372, 0.0145], ["C", 0.6701, 0.6683, 0.0152], ["C", 0.8355, 0.9995, 0.013], ["C", 0.6686, 0.1673, 0.0147], ["C", 0.8376, 0.5012, 0.014], ["C", 0.0064, 0.8372, 0.015], ["C", 0.0006, 0.3338, 0.0134], ["Si", 0.1676, 0.6675, 0.0568], ["Si", 0.3332, 0.0016, 0.0564], ["Si", 0.1678, 0.1669, 0.0563], ["Si", 0.3336, 0.5002, 0.0565], ["Si", 0.5011, 0.8333, 0.0567], ["Si", 0.5011, 0.3343, 0.0569], ["Si", 0.6676, 0.6676, 0.0573], ["Si", 0.8341, 0.0001, 0.0563], ["Si", 0.6678, 0.1675, 0.057], ["Si", 0.8348, 0.5006, 0.0567], ["Si", 0.0023, 0.8353, 0.0571], ["Si", 0.0006, 0.3341, 0.0564], ["C", 0.1667, 0.5, 0.0714], ["C", 0.3333, 0.8333, 0.0714], ["C", 0.1667, 1.0, 0.0714], ["C", 0.3333, 0.3333, 0.0714], ["C", 0.5, 0.6667, 0.0714], ["C", 0.5, 0.1667, 0.0714], ["C", 0.6667, 0.5, 0.0714], ["C", 0.8333, 0.8333, 0.0714], ["C", 0.6667, 1.0, 0.0714], ["C", 0.8333, 0.3333, 0.0714], ["C", 0.0, 0.6667, 0.0714], ["C", 0.0, 0.1667, 0.0714], ["Si", 0.1667, 0.5, 0.1145], ["Si", 0.3333, 0.8333, 0.1145], ["Si", 0.1667, 1.0, 0.1145], ["Si", 0.3333, 0.3333, 0.1145], ["Si", 0.5, 0.6667, 0.1145], ["Si", 0.5, 0.1667, 0.1145], ["Si", 0.6667, 0.5, 0.1145], ["Si", 0.8333, 0.8333, 0.1145], ["Si", 0.6667, 1.0, 0.1145], ["Si", 0.8333, 0.3333, 0.1145], ["Si", 0.0, 0.6667, 0.1145], ["Si", 0.0, 0.1667, 0.1145], ["C", 0.1667, 0.6667, 0.1289], ["C", 0.3333, 0.0, 0.1289], ["C", 0.1667, 0.1667, 0.1289], ["C", 0.3333, 0.5, 0.1289], ["C", 0.5, 0.8333, 0.1289], ["C", 0.5, 0.3333, 0.1289], ["C", 0.6667, 0.6667, 0.1289], ["C", 0.8333, 0.0, 0.1289], ["C", 0.6667, 0.1667, 0.1289], ["C", 0.8333, 0.5, 0.1289], ["C", 0.0, 0.8333, 0.1289], ["C", 0.0, 0.3333, 0.1289], ["Si", 0.1667, 0.6667, 0.1718], ["Si", 0.3333, 0.0, 0.1718], ["Si", 0.1667, 0.1667, 0.1718], ["Si", 0.3333, 0.5, 0.1718], ["Si", 0.5, 0.8333, 0.1718], ["Si", 0.5, 0.3333, 0.1718], ["Si", 0.6667, 0.6667, 0.1718], ["Si", 0.8333, 0.0, 0.1718], ["Si", 0.6667, 0.1667, 0.1718], ["Si", 0.8333, 0.5, 0.1718], ["Si", 0.0, 0.8333, 0.1718], ["Si", 0.0, 0.3333, 0.1718], ["C", 1.0, 0.5, 0.186], ["C", 0.1667, 0.8333, 0.186], ["C", 0.0, 0.0, 0.186], ["C", 0.1667, 0.3333, 0.186], ["C", 0.3333, 0.6667, 0.186], ["C", 0.3333, 0.1667, 0.186], ["C", 0.5, 0.5, 0.186], ["C", 0.6667, 0.8333, 0.186], ["C", 0.5, 1.0, 0.186], ["C", 0.6667, 0.3333, 0.186], ["C", 0.8333, 0.6667, 0.186], ["C", 0.8333, 0.1667, 0.186], ["Si", 1.0, 0.5, 0.229], ["Si", 0.1667, 0.8333, 0.229], ["Si", 0.0, 0.0, 0.229], ["Si", 0.1667, 0.3333, 0.229], ["Si", 0.3333, 0.6667, 0.229], ["Si", 0.3333, 0.1667, 0.229], ["Si", 0.5, 0.5, 0.229], ["Si", 0.6667, 0.8333, 0.229], ["Si", 0.5, 1.0, 0.229], ["Si", 0.6667, 0.3333, 0.229], ["Si", 0.8333, 0.6667, 0.229], ["Si", 0.8333, 0.1667, 0.229], ["C", 0.1667, 0.6667, 0.2434], ["C", 0.3333, 0.0, 0.2434], ["C", 0.1667, 0.1667, 0.2434], ["C", 0.3333, 0.5, 0.2434], ["C", 0.5, 0.8333, 0.2434], ["C", 0.5, 0.3333, 0.2434], ["C", 0.6667, 0.6667, 0.2434], ["C", 0.8333, 0.0, 0.2434], ["C", 0.6667, 0.1667, 0.2434], ["C", 0.8333, 0.5, 0.2434], ["C", 0.0, 0.8333, 0.2434], ["C", 0.0, 0.3333, 0.2434], ["H", 0.1667, 0.6667, 0.2677], ["H", 0.3333, 0.0, 0.2677], ["H", 0.1667, 0.1667, 0.2677], ["H", 0.3333, 0.5, 0.2677], ["H", 0.5, 0.8333, 0.2677], ["H", 0.5, 0.3333, 0.2677], ["H", 0.6667, 0.6667, 0.2677], ["H", 0.8333, 0.0, 0.2677], ["H", 0.6667, 0.1667, 0.2677], ["H", 0.8333, 0.5, 0.2677], ["H", 0.0, 0.8333, 0.2677], ["H", 0.0, 0.3333, 0.2677], ["O", 0.9902, 0.479, 0.6604], ["O", 0.4382, 0.6783, 0.8026], ["O", 0.5449, 0.1907, 0.9141], ["Zr", 0.084, 0.1761, 0.9269], ["Zr", 0.5287, 0.2944, 0.693], ["Zr", 0.1637, 0.1617, 0.6922], ["O", 0.5623, 0.8985, 0.9145], ["O", 0.2442, 0.8728, 0.8357], ["O", 0.5541, 0.4622, 0.7816], ["O", 0.2575, 0.3828, 0.7731], ["O", 0.0263, 0.0416, 0.7753], ["O", 0.0095, 0.1817, 0.7146], ["O", 0.7842, 0.9594, 0.835], ["O", 0.3913, 0.1135, 0.8589], ["O", 0.6603, 0.3325, 0.6587], ["O", 0.8405, 0.333, 0.7251], ["Zr", 0.3221, 0.6349, 0.7051], ["Zr", 0.9669, 0.5265, 0.7487], ["O", 0.5854, 0.3945, 0.8794], ["O", 0.3344, 0.668, 0.9617], ["O", 0.5245, 0.8809, 0.8508], ["Zr", 0.1692, 0.9691, 0.8724], ["O", 0.8565, 0.695, 0.9657], ["Zr", 0.8862, 0.9959, 0.7433], ["O", 0.2808, 0.1528, 0.8016], ["Sn", 0.6482, 0.6565, 0.6848], ["Zr", 0.5827, 0.9826, 0.693], ["O", 0.8102, 0.0883, 0.7812], ["Zr", 0.6741, 0.6272, 0.7519], ["O", 0.6657, 0.7421, 0.8998], ["Zr", 0.9625, 0.3269, 0.6915], ["O", 0.3393, 0.183, 0.6617], ["O", 0.9642, 0.797, 0.8936], ["O", 0.1565, 0.3186, 0.9618], ["Zr", 0.983, 0.1033, 0.8139], ["O", 0.3457, 0.2684, 0.7198], ["Zr", 0.6462, 0.096, 0.934], ["O", 0.057, 0.3147, 0.827], ["O", 0.8249, 0.3921, 0.8582], ["Zr", 0.3973, 0.0651, 0.8115], ["O", 0.8354, 0.6066, 0.7694], ["O", 0.5034, 0.6305, 0.7182], ["Sn", 0.3198, 0.7733, 0.865], ["O", 0.4942, 0.1882, 0.7665], ["O", 0.5037, 0.4895, 0.6602], ["Zr", 0.6108, 0.223, 0.8691], ["Sn", 0.7213, 0.4534, 0.8052], ["O", 0.6479, 0.8272, 0.6623], ["O", 0.7138, 0.8126, 0.7704], ["Zr", 0.8309, 0.5781, 0.8797], ["O", 0.8094, 0.3593, 0.781], ["O", 0.666, 0.3293, 0.9631], ["O", 0.4885, 0.006, 0.6571], ["O", 0.4167, 0.4567, 0.9111], ["Zr", 0.0212, 0.4082, 0.867], ["O", 0.5686, 0.1497, 0.7123], ["O", 0.0615, 0.022, 0.8443], ["O", 0.1996, 0.5782, 0.8461], ["O", 0.8912, 0.0058, 0.9093], ["O", 0.8235, 0.1606, 0.9616], ["O", 0.0136, 0.9932, 0.6611], ["O", 0.8094, 0.7913, 0.7147], ["O", 0.8124, 0.1578, 0.662], ["Zr", 0.6785, 0.1667, 0.7581], ["Zr", 0.7144, 0.9385, 0.8801], ["O", 0.4079, 0.8372, 0.7143], ["O", 0.17, 0.822, 0.9617], ["O", 0.5921, 0.2533, 0.823], ["Sn", 0.3647, 0.3511, 0.869], ["O", 0.5164, 0.5189, 0.963], ["O", 0.5284, 0.9931, 0.7889], ["O", 0.3339, 0.6549, 0.6607], ["Sn", 0.3664, 0.2812, 0.7663], ["Zr", 0.8422, 0.8016, 0.9303], ["O", 0.7796, 0.6022, 0.8363], ["O", 0.0233, 0.5183, 0.9613], ["O", 0.2235, 0.1538, 0.8988], ["O", 0.1437, 0.3134, 0.6621], ["O", 0.6489, 0.4932, 0.7126], ["Zr", 0.1648, 0.6746, 0.9316], ["O", 0.8275, 0.68, 0.6605], ["O", 0.6688, 0.8131, 0.961], ["O", 0.1242, 0.4899, 0.7179], ["Zr", 0.5419, 0.3727, 0.9315], ["O", 0.7213, 0.0306, 0.7275], ["O", 0.0022, 0.9959, 0.9607], ["Zr", 0.4837, 0.6652, 0.9285], ["O", 0.3592, 0.2098, 0.9607], ["O", 0.1516, 0.8266, 0.6609], ["Sn", 0.0013, 0.8098, 0.6903], ["O", 0.4954, 0.9955, 0.9647], ["O", 0.738, 0.1406, 0.8874], ["Zr", 0.2336, 0.5125, 0.8016], ["O", 0.3164, 0.6508, 0.9031], ["O", 0.7379, 0.5618, 0.9199], ["O", 0.242, 0.8466, 0.8978], ["O", 0.016, 0.5646, 0.8958], ["O", 0.1278, 0.5809, 0.7778], ["Zr", 0.6131, 0.8757, 0.8038], ["O", 0.0672, 0.3098, 0.8982], ["O", 0.0876, 0.9832, 0.7171], ["O", 0.0084, 0.6711, 0.7175]]}, "definitions": "The barrier for holes is the channel's valence edge less the insulator's, and that for electrons is the insulator's conduction edge less the channel's. By our own rule, the glass's valence edge passes over one filled level for every 20 anions, which in oxides usually puts it 0.2 to 0.7 eV under the highest, and with nitrogen can put it further. Its conduction edge passes over up to as many empty levels that are spread over fewer than ten atoms.", "notes_on_the_results": {"why_null": "Most of this design's stacks have no gap, so charge can cross their interfaces and pin the line-up. The mean barriers are left null, as are those of each stack with no gap."}, "run_times": ["r²SCAN and HSE06 on the channel's crystal (8 atoms): 8 s on 16 vCPUs (Intel Xeon).", "melt, quench and vibrations of the glass with PET-MAD, 6 runs (105 atoms): 2,081 to 3,328 s each on 4 vCPUs (AMD EPYC).", "r²SCAN relaxation of the glass in the DFT code, 6 runs (105 atoms): 157 to 739 s each on 16 vCPUs (AMD EPYC, Intel Xeon).", "levels of the glass in the DFT code, once with HSE06 and twice with dielectric-dependent PBE0, 6 runs (105 atoms): 251 to 497 s each on 16 vCPUs (AMD EPYC, Intel Xeon).", "melt and quench of the insulator on the channel with PET-MAD, 10 runs (270 atoms): 1,268 to 1,880 s each on 16 vCPUs (AMD EPYC).", "r²SCAN relaxation of the stack in the DFT code, 10 runs (366 atoms): 175 to 508 s each on 16 vCPUs (AMD EPYC, Intel Xeon)."]}